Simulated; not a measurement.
{"formula": "Ca2LaBiO6", "space_group": "P2_1/c", "property": "electric field gradients and quadrupole couplings", "method": {"name": "r²SCAN", "program": "dft", "known_error": "In our tests on 74 crystals, 83 quadrupole couplings of various elements lay typically 10% from the measured ones, and within 25% four times in five, though small ones can be far off."}, "notes": ["The gradients are for atoms at rest. Vzz is the tensor's principal value of largest size. A coupling is the size of eQVzz/h, for the isotope's tabulated quadrupole moment Q (Stone, IAEA, INDC(NDS)-0833, 2021, and for Bi arXiv:2503.19488). A site's number counts its element's sites in the structure's order. The gradients are calculated with harder PAW data than usual, which can change the gradients at elements other than Bi by about a tenth.", "Spin–orbit coupling is left out, which can move the gradients at and beside Bi. In our tests it moved some heavy elements' by next to nothing, and Bi's in Bi₂Se₃ by over half.", "The remaining notes are on the crystal's structure and ground state.", "The gap in r²SCAN is typically 20 to 30% too narrow, by our tests."], "caution": "Some of these results are doubtful; see the notes after them.", "structure": {"cell": {"a": 5.772, "b": 6.085, "c": 10.249, "beta": 124.9}, "sites": [["Ca", "4e", 0.2434, 0.0477, 0.7332], ["La", "2a", 0, 0, 0], ["Bi", "2d", 0.5, 0, 0.5], ["O", "4e", 0.1407, 0.0856, 0.2713], ["O", "4e", 0.2406, 0.6715, 0.0457], ["O", "4e", 0.4194, 0.2157, 0.09]], "relaxed_in": "r²SCAN", "starting_structure": "a guess, made by putting other elements into a known structure and scaling its cell"}, "values": {"sites": {"Ca": {"Vzz_1e21_V_per_m2": -3.47, "asymmetry": 0.67, "isotope": "43Ca", "quadrupole_coupling_size_MHz": 3.43, "highest_NQR_line_MHz": 0.699}, "La": {"Vzz_1e21_V_per_m2": -15.5, "asymmetry": 0.86, "isotope": "139La", "quadrupole_coupling_size_MHz": 77.0, "highest_NQR_line_MHz": 15.2}, "Bi": {"Vzz_1e21_V_per_m2": -7.01, "asymmetry": 0.99, "isotope": "209Bi", "quadrupole_coupling_size_MHz": 71.5, "highest_NQR_line_MHz": 10.9}, "O1": {"Vzz_1e21_V_per_m2": 8.84, "asymmetry": 0.09, "isotope": "17O", "quadrupole_coupling_size_MHz": 5.47, "highest_NQR_line_MHz": 1.64}, "O2": {"Vzz_1e21_V_per_m2": 8.45, "asymmetry": 0.28, "isotope": "17O", "quadrupole_coupling_size_MHz": 5.23, "highest_NQR_line_MHz": 1.55}, "O3": {"Vzz_1e21_V_per_m2": 8.56, "asymmetry": 0.3, "isotope": "17O", "quadrupole_coupling_size_MHz": 5.3, "highest_NQR_line_MHz": 1.56}}}, "ground_state": {"method": "r²SCAN", "program": "dft", "energy_above_hull_meV_per_atom": 53, "magnetic_order": "none"}, "notes_on_the_results": {"notes": ["By Löwdin's projections, Bi's p orbital along the axis of Vzz holds 0.57 electrons, and the two across it 0.57 each on average. These counts move charge from anions to cations, so they compare only between sites with like neighbours, and to about 0.03 electron. In our tests an imbalance of under 0.2 electron followed the gradient poorly.", "Where the asymmetry is near 1, Vzz's sign and axis say little.", "The remaining notes are on the crystal's structure and ground state.", "The crystal lies 53 meV per atom above another structure of this formula, one from our own calculations in space group P2_1."]}, "run_times": {"this_property": ["r²SCAN single point with electric field gradients (20 atoms, 140 k-points, 800 eV cutoff): 22 s on 16 vCPUs (AMD EPYC).", "r²SCAN single point (20 atoms, 140 k-points): 17 s on 16 vCPUs (AMD EPYC).", "Together these used 10 vCPU-minutes."]}}